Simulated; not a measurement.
{"series": "Crystals of Sn with 2 ligands bound by 1 N and 1 O", "what_changes": "the ligands, or the crystal's form", "about": "These values are gathered from the members' own records, and the series may have further members that aren't given here. A pair of members is compared in the methods that have both. The methods disagree on it if two put it in opposite orders, each by more than any stated margin, and it's otherwise too close to tell if one is within that margin. Signs are counted likewise. A percentage is null where the mean size is within the margin. Agreement between methods doesn't show that they're right.", "quantities": [{"quantity": "the static energy of sublimation, in kJ/mol", "methods_and_checks": ["Plane-wave PAW DFT in VASP 6.6.1, at 520 eV, without spin–orbit coupling. rev-vdW-DF2 relaxed the crystal, with its cell and in its starting symmetry unless a mode at Γ proved clearly unstable, and the free molecule. r²SCAN-D4, r²SCAN+rVV10 and, in all but the dearest crystals, PBE0-D4 are single points on those structures. The compound is taken to stay this crystal and to evaporate whole: melting, other crystal forms, the loss of a ligand and decomposition weren't calculated, so a value doesn't show that it can be sublimed. In a check against measurements, rev-vdW-DF2 met our marks for enthalpies and temperatures, but missed our mark for changes between like compounds. They're mostly halides, carbonyls, cyclopentadienyls and β-diketonates, with no amide or alkoxide. Some vibrations, single points and gases' shapes were redone after its first scores. On 69 measured crystals the enthalpy's mean error was 13% in rev-vdW-DF2, 13% in r²SCAN-D4, 19% in r²SCAN+rVV10 and 11% in PBE0-D4, with biases of +8%, +3%, +17% and +3%. Part of that is the measurements', as two of one compound differ by 13% on average, in the 39 that have several. In rev-vdW-DF2 the change between 92 like pairs was off by 14 kJ/mol (81% of its mean size), with the right sign in 40 of the 53 changes of 10 kJ/mol or more. On 29, the kelvins at which a measured pressure is reached were off by 8%, 12%, 8% and 12%, in that order of methods, and the pressures by a mean 1.0, 1.6, 1.0 and 1.7 powers of ten. For the 16 metal-organics, hypothetical packings included, log10 of the calculated pressure over the measured one averaged +1.2, +1.9, +0.1 and +2.4, and 9 M(acac)3's entropies of sublimation were 12 to 20% too high, which r²SCAN+rVV10's high enthalpies offset. Hypothetical packings were off by 24% in 25 enthalpies and 15% in 6 temperatures, in rev-vdW-DF2. The worst temperature, ZrBr4's, was off by -44%."], "members": [{"member": "Sn(dmae)2 (dmae is CN(C)CC[O-]) in Aea2, COD 4061840", "rev-vdW-DF2": 97.1, "r²SCAN-D4": 90.7, "r²SCAN+rVV10": 102.2, "PBE0-D4": 87.6}, {"member": "Sn(C16H36N3O)2 (C16H36N3O is CC(C)(C)NCC([O-])(CNC(C)(C)C)CNC(C)(C)C) in P2_1/c, COD 7025757", "rev-vdW-DF2": 170.0, "r²SCAN-D4": 148.6, "r²SCAN+rVV10": 178.3, "PBE0-D4": 139.1}], "agreement": {"margin": 2.0, "all methods": {"on_each_member's_sign": {"agree": 2, "disagree": 0}, "on_each_pair's_order": {"agree": 1, "disagree": 0}}, "r²SCAN-D4 against rev-vdW-DF2": {"on_each_member's_sign": {"agree": 2, "disagree": 0}, "on_each_pair's_order": {"agree": 1, "disagree": 0}, "mean_difference": -13.9, "mean_absolute_difference_as_percent_of_the_mean_size": 10.4, "mean_absolute_difference_in_changes_between_members_as_percent_of_their_mean_size": 20.6}, "r²SCAN+rVV10 against rev-vdW-DF2": {"on_each_member's_sign": {"agree": 2, "disagree": 0}, "on_each_pair's_order": {"agree": 1, "disagree": 0}, "mean_difference": 6.7, "mean_absolute_difference_as_percent_of_the_mean_size": 5.0, "mean_absolute_difference_in_changes_between_members_as_percent_of_their_mean_size": 4.4}, "PBE0-D4 against rev-vdW-DF2": {"on_each_member's_sign": {"agree": 2, "disagree": 0}, "on_each_pair's_order": {"agree": 1, "disagree": 0}, "mean_difference": -20.2, "mean_absolute_difference_as_percent_of_the_mean_size": 15.1, "mean_absolute_difference_in_changes_between_members_as_percent_of_their_mean_size": 29.4}}}]}